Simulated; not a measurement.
{"formula": "CaYBiSe4", "space_group": "P2/m", "property": "lattice thermal conductivity", "of": {"temperature_K": 600}, "method": {"name": "the phonons' Boltzmann equation with three-phonon, four-phonon and isotope scattering, and wave-like tunnelling between branches, on forces from r²SCAN+rVV10", "program": "The DFT code, phono3py 4.13 and FourPhonon 1.3, with our own scripts for the force constants", "known_error": "In our test of r²SCAN near 300 K on 7 crystals with such strongly damped phonons, it was typically a factor of 1.4 from the measured value, and mostly too low."}, "notes": ["The crystal is taken as perfectly ordered, and any mixing of its elements on one kind of site, as in a solid solution, would usually lower the conductivity, and greatly if their masses differ widely.", "The conductivity is a mean over directions, for the perfect lattice as it is at 0 K, whether or not that survives to this temperature.", "The force constants were fitted to the forces in 206 randomly displaced supercells, with Born charges found by perturbation theory with r²SCAN.", "The strongest bonds set the cubic forces' share, which says little of a loosely held atom.", "The carriers' medians are weighted by the heat that each mode carries, and that of the free path needn't be the product of the other two. These medians follow whichever modes still carry the heat, so more scattering can raise them.", "Branches are counted from the lowest at each wavevector.", "The phonons' mesh has 1,683 wavevectors, and a listed mode's share of the heat is that of all its equivalent wavevectors together. The modes nearest Γ also stand for the longer waves that the mesh misses, so their shares, and those of the lowest frequencies, depend on the mesh.", "Tunnelling between branches is in the conductivity, and is left out of the shares of the heat and of the medians.", "An element's sites are numbered in the order in which the structure lists them.", "Wavevectors q are in the reciprocal axes of the conventional cell.", "The vibrations are calculated without spin–orbit coupling, which can shift them with such heavy atoms."], "caution": "Some of these results are doubtful; see the notes after them.", "structure": {"cell": {"a": 7.087, "b": 4.145, "c": 7.121, "beta": 108.45}, "sites": [["Ca", "1a", 0, 0, 0], ["Y", "1g", 0.5, 0, 0.5], ["Bi", "1f", 0, 0.5, 0.5], ["Se", "2m", 0.2541, 0, 0.7457], ["Se", "2n", 0.262, 0.5, 0.2529]], "relaxed_in": "r²SCAN+rVV10", "starting_structure": "a calculated one, made by putting other elements into a structure from the Materials Project or the Crystallography Open Database and relaxing it with the learned potential PET-OMat"}, "values": {"conductivity_W_per_m_K": 1.7, "conductivity_by_axis_W_per_m_K": {"a": 1.6, "b": 2.2, "c": 1.3}, "principal_conductivities_W_per_m_K": [1.1, 1.7, 2.2], "isotopically_pure_conductivity_W_per_m_K": 1.7, "conductivity_in_100_nm_grains_W_per_m_K": 1.3, "conductivity_by_axis_within_one_100_nm_grain_W_per_m_K": {"a": 1.3, "b": 1.8, "c": 1.0}, "frequency_below_which_heat_is_carried_in_100_nm_grains_cm-1": {"50%": 54, "90%": 152}, "percent_of_heat_by_the_lowest_three_branches_in_100_nm_grains": 57, "lattice_thermal_diffusivity_mm2_per_s": 1.1, "isochoric_heat_capacity_MJ_per_m3_K": 1.45, "heat_carriers": {"median_free_path_nm": 11, "median_speed_km_per_s": 1.8, "median_lifetime_ps": 7.2, "percent_of_heat_capacity_that_carries_half_the_heat": 2.2}, "frequency_below_which_heat_is_carried_cm-1": {"50%": 43, "90%": 143}, "percent_of_heat_by_frequency_cm-1": {"0 to 20": 22, "20 to 40": 24, "40 to 60": 17, "60 to 80": 11, "80 to 100": 6, "100 to 120": 5, "120 to 140": 3, "140 to 160": 5, "160 to 180": 3, "over 180": 3}, "percent_of_heat_by_branch": {"1": 23, "2": 17, "3": 26, "4": 5, "5": 7, "6": 3, "7 to 21": 20}, "modes_that_carry_the_most_heat": [{"branch": 3, "at": "q = (1/11, 0, 0)", "equivalent_wavevectors": 2, "frequency_cm-1": 17, "speed_km_per_s": 3.9, "lifetime_ps": 66, "percent_of_heat": 2.7}, {"branch": 1, "at": "q = (0, 1/17, 1/9)", "equivalent_wavevectors": 4, "frequency_cm-1": 15, "speed_km_per_s": 2.0, "lifetime_ps": 94, "percent_of_heat": 2.2}, {"branch": 1, "at": "q = (0, 1/17, 0)", "equivalent_wavevectors": 2, "frequency_cm-1": 9, "speed_km_per_s": 1.9, "lifetime_ps": 150, "percent_of_heat": 1.7}, {"branch": 3, "at": "q = (0, 1/17, 0)", "equivalent_wavevectors": 2, "frequency_cm-1": 20, "speed_km_per_s": 3.9, "lifetime_ps": 36, "percent_of_heat": 1.7}, {"branch": 1, "at": "q = (1/11, 0, −1/9)", "equivalent_wavevectors": 2, "frequency_cm-1": 11, "speed_km_per_s": 1.9, "lifetime_ps": 140, "percent_of_heat": 1.7}, {"branch": 3, "at": "q = (0, 0, 1/9)", "equivalent_wavevectors": 2, "frequency_cm-1": 18, "speed_km_per_s": 3.2, "lifetime_ps": 49, "percent_of_heat": 1.7}, {"branch": 1, "at": "q = (1/11, 1/17, 0)", "equivalent_wavevectors": 4, "frequency_cm-1": 13, "speed_km_per_s": 2.0, "lifetime_ps": 57, "percent_of_heat": 1.2}, {"branch": 2, "at": "q = (1/11, 0, −1/9)", "equivalent_wavevectors": 2, "frequency_cm-1": 11, "speed_km_per_s": 1.9, "lifetime_ps": 95, "percent_of_heat": 1.1}], "heat_capacity_weighted_anharmonic_linewidth_percent_of_frequency": 4.0, "cubic_forces_at_classical_thermal_displacements_percent_of_harmonic": 27, "four_phonon_percent_of_heat_carrying_phonons_scattering": 14, "tunnelling_percent_of_conductivity": 12}, "ground_state": {"method": "r²SCAN+rVV10", "program": "dft", "energy_above_hull_meV_per_atom": 26, "magnetic_order": "none"}, "notes_on_the_results": {"notes": ["The direction of the lowest principal value lies 19° from the normal to a and b.", "The conductivity would be 16% higher without four-phonon scattering, and unchanged in the relaxation-time approximation.", "Our own correction for the longest sound waves, which phono3py's mesh samples poorly, gives 8% of the conductivity.", "The grains' walls are taken to scatter every phonon. The conductivity in grains includes 0.21 W/(m K) of tunnelling, which was calculated again with the walls' scattering added to the modes' widths. The values by axis within one grain include tunnelling.", "Tunnelling isn't calculated again for the mean values without four-phonon scattering and with one isotope of each element, but is held at 0.21 W/(m K).", "By the fitted force constants, the lowest optical mode at Γ is 55 cm⁻¹, with 38% of its kinetic energy on Se (26% on Se2 and 12% on Se1), 31% on Bi and 23% on Y; and the lowest mode of the waves that double the cell, at q = (1/2, 0, 1/2), is 30 cm⁻¹, with 53% of its kinetic energy on Se (40% on Se2 and 13% on Se1), 32% on Y and 15% on Ca. Under 40 cm⁻¹ the fit can be off by tens of cm⁻¹, and can hide a weak instability. A mode can be low because its atoms are heavy, so these shares needn't show which atom is held most loosely.", "At 600 K its phonons are strongly damped. Heat then also shifts their frequencies, which is left out, and can change the value by a third or more.", "A separate calculation of its harmonic spectrum, by frozen waves, found no imaginary mode at its own wavevectors.", "The remaining notes are on the crystal's structure and ground state.", "Spin–orbit coupling narrows the gap in r²SCAN+rVV10 little, if at all. In our tests on such compounds of Pb, Bi or Po, that gap was typically 20 to 30% narrower than HSE06's, which may itself be too wide."]}, "run_times": {"this_property": ["Drawing of randomly displaced supercells: 1 s on 4 vCPUs (AMD EPYC).", "r²SCAN+rVV10 single point, 100 runs: from 7 s (35 atoms, 6 k-points) to 39 s (35 atoms, 32 k-points) on 16 vCPUs, summing to 22 min.", "r²SCAN+rVV10 single point, 110 runs: from 14 s (21 atoms, 2×2×2 k-mesh) to 36 s (28 atoms, 2×2×2 k-mesh) on 4 vCPUs (AMD EPYC), summing to 42 min.", "r²SCAN DFPT permittivity and Born charges with their ground state (7 atoms, 80 k-points, further k-points of its own for the field's response): 40 s on 16 vCPUs (AMD EPYC).", "phono3py and FourPhonon, phonon Boltzmann transport with three-phonon scattering and randomly sampled four-phonon processes, after a fit of force constants to given forces (7 atoms, 1,683 three-phonon q-points): 5.5 min on 16 vCPUs (AMD EPYC).", "Together these used 10 vCPU-hours."]}}